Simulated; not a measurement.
{"formula": "Sr3Ca12La", "space_group": "P4/mmm", "property": "relaxed structure and formation energy", "method": {"name": "r²SCAN", "program": "dft", "known_error": "On alloys and other crystals with few anions or none in our tests, it missed measured formation enthalpies by 0.05 eV per atom and volumes by 1.5% on average. Its competing phases and elements may have used any of our builds. Put on one zero, their energies agreed within 0.13 meV per atom in nine of ten, but about one magnetic run in fifty ended in another state."}, "notes": ["A learned potential took the relaxation's first steps, and DFT finished it. No distortion of lower symmetry was looked for, except any that an order of spins or orbitals brings, so the crystal may be unstable against one.", "The hull is built from a list of measured and predicted phases of these elements, in the same method. Most of those were relaxed by a learned potential and then loosely by DFT, which in a few left the potential's cell as it was.", "The states at the Fermi level are averaged over about 0.1 eV.", "A label such as Sr1 counts that element's sites, in the structure's order.", "Our list of phases has no other structure of this formula, so none was compared.", "r²SCAN can give a metal moments that are too large, or that the real one lacks, and can choose the wrong order."], "values": {"formation_energy_eV_per_atom": 0.023, "energy_above_hull_meV_per_atom": 26, "cohesive_energy_eV_per_atom": 2.12, "band_gap_eV": 0.0, "states_at_fermi_level_per_eV_per_atom": 1.03, "unenhanced_sommerfeld_coefficient_mJ_per_K2_per_mol_of_atoms": 2.42, "density_g_per_cm3": 2.01, "volume_Å3_per_atom": 45.53, "magnetic_order": "antiferromagnetic", "kind_of_order_is_decided_in_this_method": true, "net_moment_μB_per_formula_unit": 0.0, "dimensions_of_bonding": 3, "is_polar": false, "nearest_neighbours_Å": {"Ca–Ca": 3.88, "Ca–La": 3.88, "Sr–Ca": 4.02}, "neighbours": {"Sr1 and Sr2": "12 Ca at 4.02 to 4.05 Å [cuboctahedron]", "Ca1, Ca3 and Ca4": "4 Sr at 4.03 to 4.05 Å and 8 Ca at 4.02 to 4.05 Å [cuboctahedron]", "Ca2": "8 Ca at 3.88 Å and 4 La at 4.03 Å [cuboctahedron]", "Ca5": "8 Ca (2 at 3.88, 4 at 4.03 and 2 at 4.05 Å), 2 La at 3.88 Å and 2 Sr at 4.02 Å [cuboctahedron]", "La": "12 Ca (8 at 3.88 and 4 at 4.03 Å) [cuboctahedron]"}, "lowest_mixture_of_other_formulas": [{"formula": "Ca", "share_of_atoms": 0.656}, {"formula": "Sr2Ca", "space_group": "P-3m1", "share_of_atoms": 0.281, "formation_energy_eV_per_atom": -0.01, "structure_is_from": "our own calculations"}, {"formula": "La", "share_of_atoms": 0.062}], "energy_above_that_mixture_meV_per_atom": 26}, "structure": {"cell": {"a": 5.696, "c": 22.451}, "sites": [["Sr", "1a", 0, 0, 0], ["Sr", "2g", 0, 0, 0.2561], ["Ca", "1c", 0.5, 0.5, 0], ["Ca", "1d", 0.5, 0.5, 0.5], ["Ca", "2h", 0.5, 0.5, 0.2541], ["Ca", "4i", 0, 0.5, 0.1278], ["Ca", "4i", 0, 0.5, 0.3823], ["La", "1b", 0, 0, 0.5]], "relaxed_in": "r²SCAN", "before_relaxation": {"source": "a calculated one from the Alexandria database", "space_group": "P4/mmm", "cell": {"a": 5.678, "c": 21.814}, "sites": [["Sr", "1a", 0, 0, 0], ["Sr", "2g", 0, 0, 0.2569], ["Ca", "1c", 0.5, 0.5, 0], ["Ca", "1d", 0.5, 0.5, 0.5], ["Ca", "2h", 0.5, 0.5, 0.255], ["Ca", "4i", 0, 0.5, 0.1282], ["Ca", "4i", 0, 0.5, 0.3832], ["La", "1b", 0, 0, 0.5]]}}, "notes_on_the_results": {"notes": ["The formation energy is relative to fcc Sr (ferromagnetic in r²SCAN, unlike the real metal; the moments lower that metal by about 8 meV per Sr atom), fcc Ca and double hcp La."]}, "run_times": {"relaxation_and_ground_state": ["The learned potential PET-MAD, first guess at the structure, which DFT may not use (16 atoms): 12 s on 4 vCPUs (AMD EPYC).", "r²SCAN single point, 2 runs (16 atoms): 26 s (64 k-points, light settings) and 57 s (16 k-points, spin-polarised) on 4 vCPUs (AMD EPYC).", "r²SCAN single point, 9 runs (spin-polarised, light settings): from 22 s (16 atoms, 100 k-points) to 80 s (32 atoms, 50 k-points) on 16 vCPUs (AMD EPYC), summing to 6.7 min.", "r²SCAN relaxation, 4 runs (spin-polarised): from 68 s (16 atoms, 50 k-points, 6 steps) to 4.4 min (32 atoms, 144 k-points, 2 steps) on 16 vCPUs (AMD EPYC), summing to 10 min.", "r²SCAN single point with band energies (32 atoms, 144 k-points, bands at 26 k-points, spin-polarised): 4.8 min on 16 vCPUs (AMD EPYC).", "Together these used 5.8 vCPU-hours."]}}